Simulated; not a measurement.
{"kind": "a ferroelectric domain wall's energy and its barrier to moving", "material": "ZrO₂", "phase": "the polar orthorhombic phase (Pca2₁), with its long axis a, its polar and spacer layers of oxygen stacked along b, and its polar axis c. Its non-polar parent is taken as the cubic fluorite", "condition": "on its own relaxed lattice", "wall": "180° wall on (110), with the tetragonal pattern kept and the polar layers shifted by half a cell", "domains": "B is A under the operation (a,−b,−c) about a cation's site of the cubic fluorite. The tetragonal pattern is the oxygen columns' alternating shift along a.", "route": "As the wall moves, each oxygen stays within its own tetrahedron of cations.", "method": "Plane-wave PAW DFT at 0 K, with no applied field and no zero-point energy, in our DFT code, whose builds are named with the runs below. The main method is r²SCAN+rVV10, on whose forces the structures were relaxed. The periodic cell has 180 sites and two walls, and is 55 Å long. Its first two vectors are the single domain's, and its third was free. The two domains were joined at a plane and relaxed, from 1 start. The learned potential PET-MAD then relaxed 15 shaken or shifted copies of one wall, and DFT tried 2 of the other forms that it found. The step is a climbing elastic band of 11 images, on which one wall moves by 3.65 Å to its next like place, everywhere at once. PET-MAD relaxed 6 starting paths, and DFT 2 of them, with steps that the potential proposed. For those starts and steps, a rough term for long-range electric fields was added to the potential. All that was done again in r²SCAN and PBEsol, each from its own relaxed crystal. The values in LDA and HSE06 are single points on the main method's structures, stretched to each one's own lattice, which tend to agree better than separate relaxations would. Our DFT code's energies are on a 4×3×1 k-mesh through Γ, where the relaxations had it shifted, at a cutoff of 540 eV (510 in HSE06). Its search for lower electronic states was on for each of those points, which were closed shells, without spin. A real wall moves far more easily, by small nuclei and with the help of heat.", "numerical_checks": "In a few early wurtzites and PbTiO₃, VASP's wall energies and barriers on the same structures lay within 3% of these. In 19 walls a search three times as wide changed no energy by over 0.1%, and lowered no barrier by over 3.4 mJ/m² (7%). In short cells of 17 wurtzites and PbTiO₃ the RPA's wall energies lay 3 to 14% over r²SCAN's, and its barriers within 9%. In AgI, CuI and CuBr its energies were 25 to 290% higher, and its barriers up to 41%. In nine fluorites its energies lay within 3%, but for the Pbca wall's, which were about 10 mJ/m² (35 to 71%) lower, and its barriers were up to 54% higher. In longer cells GaN's values moved by under 1%, and the energy and barrier of PbTiO₃'s 90° wall by 1.5 and 11%.", "series": ["Domain walls in ZrO₂, on its own relaxed lattice, changing the wall", "The 180° wall on (110), with the tetragonal pattern kept and the polar layers shifted by half a cell, moving so that each oxygen stays within its own tetrahedron of cations, in crystals of the fluorite family on their own lattices, changing the crystal"], "lab_check": "No measured wall energy, barrier or binding energy was found for HfO₂ or ZrO₂, so these values are unchecked. Of the first twelve 180° walls calculated in Hf₀.₅Zr₀.₅O₂, the main method's lowest is the one that is locally Pbca, which is the one that has been imaged (PMC8814215). That is a weak test, since earlier calculations agree. A preprint's line scans find more La at two of HfO₂'s walls than in the domains (arXiv:2603.15041), and our mark, set beforehand, was that La paired with a vacancy binds by over 0.05 eV at more than half of the walls. It does so at four of the six that were calculated, one of them by only 0.07 eV, and the other two give no binding, since the vacancy hops. That too is weak, as it tests only a sign, and our rule for telling a hop was settled after those runs.", "wall_energy_mJ_per_m2": {"r²SCAN+rVV10": 333.6, "r²SCAN": 306.0, "PBEsol": 319.7, "LDA": 343.4, "HSE06": 296.6}, "barrier_to_one_step_mJ_per_m2": {"r²SCAN+rVV10": 12.2, "r²SCAN": 13.0, "PBEsol": 14.0, "LDA": 12.1, "HSE06": 14.1}, "agreement": "The methods agree on the sign of the wall's energy, and span 14% of the largest value. The methods agree on the sign of the barrier, and span 14% of the largest value.", "frame": "The wall lies in the xy plane, with the domain A above it and B below, and a step moves it upwards, so that B grows. From the non-polar parent, A's cations are shifted against its anions towards +x, and B's towards −x, and at a 90° wall both towards +z as well. A row is a line of atoms along x.", "in_r²SCAN+rVV10": {"single_domain": {"lattice_Å": {"a": 5.271, "b": 5.06, "c": 5.083}, "change_of_polarisation_as_the_wall_passes_by_Berry_phases_µC_per_cm2": 107.4}, "expansion_across_the_wall_pm": 6, "offset_of_A's_cation_lattice_from_B's_along_x_and_y_pm": [-5, -8], "rows_across_the_wall": {"columns": "element, height above the wall (Å), shift along x (Å) from the middle of its four cations in the cubic parent", "rows": ["O -8.2 0.542", "O -8.2 0.014", "O -6.4 0.012", "O -6.4 0.522", "O -4.6 0.440", "O -4.6 0.005", "O -2.8 0.036", "O -2.8 0.408", "O -0.9 0.127", "O -0.9 0.006", "O 0.9 -0.123", "O 0.9 -0.006", "O 2.7 -0.037", "O 2.7 -0.406", "O 4.5 -0.438", "O 4.5 -0.005", "O 6.4 -0.012", "O 6.4 -0.522", "O 8.2 -0.542", "O 8.2 -0.014"]}, "bonds_and_charges": {"about": "An ion's neighbours are the counter-ions within 1.27 times the mean of its three shortest bonds.", "in_a_domain": {"Zr": {"ions_by_number_of_neighbours": {"7": 4}, "shortest_mean_longest_bond_Å": [2.036, 2.16, 2.254], "least_and_most_Bader_charge": [2.69, 2.69]}, "O": {"least_and_most_Bader_charge": [-1.35, -1.34]}}, "within_2.9_Å_of_the_wall": {"Zr": {"ions_by_number_of_neighbours": {"7": 6, "8": 2}, "shortest_mean_longest_bond_Å": [2.036, 2.189, 2.488], "least_and_most_Bader_charge": [2.69, 2.7]}, "O": {"least_and_most_Bader_charge": [-1.37, -1.32]}}, "the_same_at_the_top_of_the_step": {"Zr": {"ions_by_number_of_neighbours": {"7": 5, "8": 3}, "shortest_mean_longest_bond_Å": [2.037, 2.205, 2.614], "least_and_most_Bader_charge": [2.69, 2.7]}, "O": {"least_and_most_Bader_charge": [-1.37, -1.32]}}}, "step": {"wall's_area_in_the_cell_Å2": 37.1, "images'_energies_meV": [0, 3, 5, 12, 20, 27, 28, 28, 23, 16, 8, 2, 0], "share_of_the_step's_dipole_by_formal_charges": [0.0, 0.08, 0.12, 0.21, 0.29, 0.38, 0.47, 0.56, 0.64, 0.73, 0.82, 0.91, 1.0], "furthest_move": "O, by 0.57 Å", "order": "The cell's 4 moving rows go together.", "field_that_would_tilt_every_image_below_the_start_to_first_order_MV_per_cm": 0.77}}, "in_r²SCAN": {"lattice_Å": {"a": 5.286, "b": 5.072, "c": 5.097}, "change_of_polarisation_as_the_wall_passes_by_Berry_phases_µC_per_cm2": 103.1}, "in_PBEsol": {"lattice_Å": {"a": 5.256, "b": 5.05, "c": 5.07}, "change_of_polarisation_as_the_wall_passes_by_Berry_phases_µC_per_cm2": 108.8}, "band_edges": {"about": "On the k-mesh, with the potentials lined up in the middles of the domains.", "r²SCAN+rVV10": {"gap_of_a_single_domain_eV": 4.439, "gap_of_the_cell_with_walls_eV": 4.436, "shifts_of_its_valence_and_conduction_edges_eV": [0.03, 0.02]}, "HSE06": {"gap_of_a_single_domain_eV": 5.567, "gap_of_the_cell_with_walls_eV": 5.563, "shifts_of_its_valence_and_conduction_edges_eV": [0.03, 0.03]}}, "structure_in_r²SCAN+rVV10": {"about": "The atoms within 5.5 Å of the plane where the domains were joined, in Å.", "cell": [[5.083, 0.0, 0.0], [0.0, 7.307, 0.0], [-0.001, -1.579, 54.874]], "atoms": ["Zr 2.573 5.465 -4.740", "Zr 2.596 1.707 -4.602", "O 1.756 3.476 -5.156", "O 4.292 4.274 -4.431", "O 1.311 7.352 -4.340", "O 3.849 7.123 -4.576", "Zr 0.014 0.247 -2.698", "Zr 0.065 3.807 -2.639", "O 1.347 2.126 -2.673", "O 3.881 1.891 -2.947", "O 1.746 5.062 -2.934", "O 4.257 5.750 -2.267", "Zr 2.552 1.980 -0.920", "Zr 2.641 5.613 -1.001", "O 1.437 -0.039 -1.210", "O 3.914 0.429 -0.762", "O 1.314 4.001 -0.677", "O 3.864 3.590 -1.055", "Zr -0.008 3.861 0.921", "Zr -0.097 0.228 1.005", "O 1.111 5.881 1.208", "O 3.716 5.414 0.765", "O 1.230 1.839 0.680", "O 3.762 2.251 1.059", "Zr 2.530 5.595 2.700", "Zr 2.478 2.034 2.642", "O 1.196 3.716 2.675", "O 3.745 3.951 2.950", "O 0.799 0.778 2.937", "O 3.371 0.091 2.272", "Zr -0.029 0.376 4.742", "Zr -0.053 4.134 4.604", "O 0.789 2.366 5.157", "O 3.336 1.569 4.434", "O 1.233 5.796 4.342", "O 3.777 6.025 4.580"]}, "run_times": ["r²SCAN+rVV10 relaxation of the unit cell in our DFT code, with starts or steps proposed by the learned potential PET-MAD, and its Berry phases (12 atoms): 42 s on 8 vCPUs (AMD EPYC).", "r²SCAN+rVV10 relaxations and elastic bands of a clean wall in our DFT code, with starts or steps proposed by the learned potential PET-MAD and a rough term for long-range fields (180 atoms): 7,101 s on 16 vCPUs (AMD EPYC).", "r²SCAN+rVV10 elastic band in our DFT code, repeated with more images, with starts or steps proposed by the learned potential PET-MAD (180 atoms): 3,999 s on 16 vCPUs (AMD EPYC).", "r²SCAN+rVV10 single points in our DFT code, with a search for lower electronic states (180 atoms): 1,085 s on 16 vCPUs (Intel Xeon).", "LDA relaxation of the unit cell in our DFT code, with starts or steps proposed by the learned potential PET-MAD, and its Berry phases (12 atoms): 42 s on 8 vCPUs (AMD EPYC).", "LDA single points in our DFT code, with a search for lower electronic states (180 atoms): 359 s on 16 vCPUs (Intel Xeon).", "HSE06 relaxation of the unit cell in our DFT code, with starts or steps proposed by the learned potential PET-MAD (12 atoms): 51 s on 8 vCPUs (AMD EPYC).", "HSE06 single points in our DFT code, with a search for lower electronic states (180 atoms): 144 s on one H100.", "r²SCAN relaxation of the unit cell in our DFT code, with starts or steps proposed by the learned potential PET-MAD, and its Berry phases (12 atoms): 49 s on 8 vCPUs (AMD EPYC).", "r²SCAN relaxations and elastic bands of a clean wall in our DFT code, with starts or steps proposed by the learned potential PET-MAD and a rough term for long-range fields (180 atoms): 3,768 s on 16 vCPUs (AMD EPYC).", "r²SCAN single points in our DFT code, with a search for lower electronic states (180 atoms): 928 s on 16 vCPUs (AMD EPYC).", "PBEsol relaxation of the unit cell in our DFT code, with starts or steps proposed by the learned potential PET-MAD, and its Berry phases (12 atoms): 51 s on 8 vCPUs (AMD EPYC).", "PBEsol relaxations and elastic bands of a clean wall in our DFT code, with starts or steps proposed by the learned potential PET-MAD and a rough term for long-range fields (180 atoms): 6,277 s on 16 vCPUs (AMD EPYC).", "PBEsol single points in our DFT code, with a search for lower electronic states (180 atoms): 303 s on 16 vCPUs (AMD EPYC)."]}